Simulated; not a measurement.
{"formula": "BN", "space_group": "P6_3/mmc", "property": "surface energy and band edges", "of": {"face": "(0 0 0 1)", "termination": "BN, with BN at 3.50 Å beneath it as cut"}, "method": {"name": "r²SCAN+rVV10 on a slab, with HSE06 for the band edges that are marked so", "program": "dft", "known_error": "In our tests on ten faces, ionisation energies were on average 0.4 eV off in HSE06 and 0.8 in r²SCAN, and up to 1.1 and 1.7 too low (MgO), and seven faces' affinities 0.3 and 0.4 eV off on average, and up to 0.9 and 1.2; the surface energy is untested."}, "notes": ["Layers, chains or molecules can stay where the learned potential left them, with forces under the limit, so the outer atoms' moves are unsure.", "The cut breaks no bond between nearest neighbours.", "The slab is bare and stoichiometric. A learned potential (PET-OMat) chose its cut and starting positions, from which r²SCAN+rVV10 relaxed it, with its middle held. A reconstruction may have been missed.", "The remaining notes are on the crystal's structure and ground state.", "The gap in r²SCAN+rVV10 is typically 20 to 30% too narrow, by our tests."], "values": {"surface_energy_J_per_m2": 0.16, "cleavage_energy_meV_per_A2": 20.0, "ionisation_energy_eV": 5.68, "electron_affinity_eV": 1.71, "ionisation_energy_hse06_eV": 6.19, "electron_affinity_hse06_eV": 1.43, "gap_at_face_eV": 3.97, "tensile_surface_stress_averaged_over_directions_N_per_m": 0.0, "outer_atoms_move_out_from_slab_middle_A": {"B": 0.0, "N": 0.0}}, "measured": ["Measured on BN (cubic, F-43m): electron affinity -0.3 eV."], "structure": {"cell": {"a": 2.499, "c": 7.006}, "sites": [["B", "2c", "1/3", "2/3", 0.25], ["N", "2b", 0, 0, 0.25]], "relaxed_in": "r²SCAN+rVV10", "starting_structure": "a calculated one from the Materials Project", "slab": {"atoms": 12, "thickness_A": 21.0, "surface_cell": {"a": 2.5, "b": 2.5, "gamma": 120.0}}}, "ground_state": {"method": "r²SCAN+rVV10", "program": "dft", "energy_above_hull_meV_per_atom": 14, "magnetic_order": "none"}, "notes_on_the_results": {"notes": ["The remaining notes are on the crystal's structure and ground state.", "The crystal lies 14 meV per atom above another structure of this formula, a measured one (COD 9008997) in space group P6_3/mmc too but with its atoms arranged differently."]}, "run_times": {"this_property": ["The learned potential PET-OMat, first guess at the structure, which DFT may not use (4 atoms): 10 s on 4 vCPUs (Intel Xeon).", "The learned potential PET-OMat, screening and relaxations of candidate slabs (at most 128 atoms, 13 faces): 3.5 min on 16 vCPUs (Intel Xeon).", "r²SCAN+rVV10 relaxation in a fixed cell, 2 runs (49 k-points, cell with vacuum): 5 s (8 atoms, 3 steps) and 6 s (12 atoms, 2 steps) on 4 vCPUs (AMD EPYC).", "r²SCAN+rVV10 single point, 4 runs: from 4 s (4 atoms, 324 k-points) to 5 s (8 atoms, 25 k-points, cell with vacuum) on 4 vCPUs (AMD EPYC), summing to 19 s.", "r²SCAN+rVV10 single point with band energies, 3 runs: from 4 s (4 atoms, 192 k-points, bands at 1 k-point) to 7 s (12 atoms, 81 k-points, bands at 32 k-points, cell with vacuum) on 4 vCPUs (AMD EPYC), summing to 15 s.", "HSE06 single point with band energies (4 atoms, 192 k-points, bands at 3 k-points): 4 s on 16 vCPUs (AMD EPYC).", "HSE06 single point (8 atoms, 25 k-points, cell with vacuum): 4 s on 16 vCPUs (AMD EPYC).", "Together these used 61 vCPU-minutes."]}}